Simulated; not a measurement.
{"formula": "Sc2InSb", "space_group": "I-4m2", "property": "electric field gradients and quadrupole couplings", "method": {"name": "r²SCAN", "program": "dft", "known_error": "In our tests on 74 crystals, 83 quadrupole couplings of various elements lay typically 10% from the measured ones, and within 25% four times in five, though small ones can be far off."}, "notes": ["The gradients are for atoms at rest. Vzz is the tensor's principal value of largest size. A coupling is the size of eQVzz/h, for the isotope's tabulated quadrupole moment Q (Stone, IAEA, INDC(NDS)-0833, 2021). A site's number counts its element's sites in the structure's order.", "Spin–orbit coupling is left out, which can move the gradients at and beside In and Sb. In our tests it moved some heavy elements' by next to nothing, and Bi's in Bi₂Se₃ by over half."], "caution": "Some of these results are doubtful; see the notes after them.", "structure": {"cell": {"a": 4.215, "c": 10.246}, "sites": [["Sc", "2a", 0, 0, 0], ["Sc", "2c", 0, 0.5, 0.25], ["In", "2b", 0, 0, 0.5], ["Sb", "2d", 0, 0.5, 0.75]], "relaxed_in": "r²SCAN", "starting_structure": "a calculated one from the Alexandria database"}, "values": {"sites": {"Sc1": {"Vzz_1e21_V_per_m2": 2.26, "asymmetry": 0.0, "isotope": "45Sc", "quadrupole_coupling_size_MHz": 12.0, "highest_NQR_line_MHz": 2.58}, "Sc2": {"Vzz_1e21_V_per_m2": -2.37, "asymmetry": 0.0, "isotope": "45Sc", "quadrupole_coupling_size_MHz": 12.6, "highest_NQR_line_MHz": 2.71}, "In": {"Vzz_1e21_V_per_m2": 18.4, "asymmetry": 0.0, "isotope": "115In", "quadrupole_coupling_size_MHz": 343, "highest_NQR_line_MHz": 57.1}, "Sb": {"Vzz_1e21_V_per_m2": 22.3, "asymmetry": 0.0, "Vzz_axis": "along c", "isotope": "121Sb", "quadrupole_coupling_size_MHz": 293, "highest_NQR_line_MHz": 87.8}}}, "ground_state": {"method": "r²SCAN", "program": "dft", "energy_above_hull_meV_per_atom": 140, "magnetic_order": "none"}, "notes_on_the_results": {"notes": ["By Löwdin's projections, Sb's p orbital along the axis of Vzz holds 1.08 electrons, and the two across it 1.32 each on average. These counts move charge from anions to cations, so they compare only between sites with like neighbours, and to about 0.03 electron. In our tests such counts followed large changes of a gradient, but not always those of about 10%.", "At Sc1, Sc2 and In, a coarser mesh of k-points may change the gradient by up to a quarter, or by 0.04 × 10²¹ V/m² where it is small."]}, "run_times": {"this_property": ["r²SCAN single point with electric field gradients (4 atoms, 10,976 k-points): 14 s on 16 vCPUs (AMD EPYC).", "r²SCAN single point with electric field gradients (4 atoms, 4,608 k-points): 32 s on 4 vCPUs (AMD EPYC).", "r²SCAN single point (4 atoms, 2,304 k-points): 15 s on 4 vCPUs (AMD EPYC).", "Together these used 6.9 vCPU-minutes."]}}